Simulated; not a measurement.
{"formula": "Ba2Sn3Sb6", "space_group": "Pnma", "property": "band gap", "method": {"name": "HSE06, without phonons or spin–orbit coupling", "program": "dft", "known_error": "In our tests on 27 semiconductors to which it gave under 1 eV, HSE06 missed the measured gap by 0.2 eV on average."}, "notes": ["HSE06's band edges were sought on its k-mesh, at points where the ground state's bands lie at or near their edges, and where its own levels pointed to a narrower gap. So a place that symmetry doesn't fix is usually taken from those bands, and is only rough.", "Coordinates of k are in the reciprocal axes of the conventional cell."], "caution": "Some of these results are doubtful; see the notes after them.", "structure": {"cell": {"a": 13.459, "b": 4.434, "c": 24.806}, "sites": [["Ba", "4c", 0.0492, 0.25, 0.0794], ["Ba", "4c", 0.1305, 0.25, 0.3907], ["Sn", "4c", 0.0423, 0.25, 0.2504], ["Sn", "4c", 0.196, 0.25, 0.733], ["Sn", "4c", 0.3203, 0.25, 0.0973], ["Sb", "4c", 0.0662, 0.25, 0.6439], ["Sb", "4c", 0.1605, 0.25, 0.9214], ["Sb", "4c", 0.3032, 0.25, 0.4966], ["Sb", "4c", 0.348, 0.25, 0.3012], ["Sb", "4c", 0.3851, 0.25, 0.6849], ["Sb", "4c", 0.4301, 0.25, 0.9969]], "relaxed_in": "r²SCAN+rVV10", "starting_structure": "a measured one from the Crystallography Open Database"}, "values": {"band_gap_eV": 0.3, "gap_type": "indirect", "valence_top_at": "Γ", "conduction_bottom_at": "near k = (0.39, 0, 0)", "least_direct_gap_eV": 0.35, "least_direct_gap_at": "near k = (0, 0, 0.27)", "band_gap_with_spin_orbit_eV": null}, "ground_state": {"method": "r²SCAN+rVV10", "program": "dft", "energy_above_hull_meV_per_atom": 0, "band_gap_eV": 0.15, "band_gap_with_spin_orbit_eV": 0.12, "magnetic_order": "none"}, "notes_on_the_results": {"notes": ["At their nearest, the two edges' k-points lie 0.18 Å⁻¹ apart.", "HSE06 with spin–orbit coupling gave no result. By the plan of the DFT code, the quick way to the hybrid's levels with spin–orbit coupling needs more memory than this cell's run had here, and no run with more gave a result. Another build or program may need far less.", "Spin–orbit coupling, which is left out, may narrow this gap, or close or invert one so narrow.", "The remaining notes are on the crystal's structure and ground state.", "The ground state's band edges weren't searched for again with spin–orbit coupling, so its gap with that may be too wide."]}, "run_times": {"this_property": ["HSE06 single point with band energies, 4 runs (44 atoms): from 58 s (4 k-points, bands at 2 k-points) to 1.8 min (4 k-points, bands at 9 k-points) on 32 vCPUs (AMD EPYC), summing to 5.9 min.", "The DFT code, check of an input that wasn't run, unfinished: 68 s on 32 vCPUs (Intel Xeon).", "r²SCAN single point (44 atoms, 8 k-points): 38 s on 4 vCPUs (AMD EPYC).", "r²SCAN single point (44 atoms, 24 k-points): 35 s on 16 vCPUs (AMD EPYC).", "r²SCAN single point with band energies, 3 runs (44 atoms, 16 k-points): from 34 s (bands at 14 k-points) to 62 s (bands at 42 k-points) on 16 vCPUs (AMD EPYC), summing to 2.3 min.", "r²SCAN+SOC single point with band energies (44 atoms, 12 k-points, with a search for the band edges over many further k-points): 2.1 min on 16 vCPUs (AMD EPYC).", "Together these used 5.1 vCPU-hours.", "Of these, the runs added for a study of the band edges with spin–orbit coupling (methods run: r²SCAN, r²SCAN+SOC) used 81 vCPU-minutes.", "A calculation may also rest on runs that weren't added for it."]}}